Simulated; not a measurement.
{"formula": "ScPd6Bi", "space_group": "P4/mmm", "property": "relaxed structure and formation energy", "method": {"name": "r²SCAN", "program": "dft", "known_error": "On alloys and other crystals with few anions or none in our tests, it missed measured formation enthalpies by 0.05 eV per atom and volumes by 1.5% on average. Its competing phases and elements may have used one too. Put on one zero, their energies agreed within 0.13 meV per atom in nine of ten, but about one magnetic run in fifty ended in another state."}, "notes": ["A learned potential took the relaxation's first steps, and DFT finished it. No distortion of lower symmetry was looked for, except any that an order of spins or orbitals brings, so the crystal may be unstable against one.", "The values with spin–orbit coupling rest on a further run, with no atom moved. All the others leave it out. In our tests on four compounds of Pb, formation energies lay 0.12 eV per atom below measured enthalpies on average without the coupling, and 0.03 below with it.", "The hull is built from a list of measured and predicted phases of these elements, in the same method. Most of those were relaxed by a learned potential and then loosely by DFT, which in a few left the potential's cell as it was.", "In our tests the cohesive energies of 22 transition metals missed by 0.4 eV per atom on average, and a compound carries its elements' errors in proportion.", "Without spin–orbit coupling, which lowers free atoms of Tl, Pb, Bi and Po, the cohesive energy is too high.", "The states at the Fermi level are averaged over about 0.1 eV.", "A label such as Pd1 counts that element's sites, in the structure's order.", "The formation energy is relative to hcp Sc (ferromagnetic in r²SCAN, unlike the real metal; the moments lower that metal by about 40 meV per Sc atom), fcc Pd (ferromagnetic in r²SCAN, unlike the real metal; the moments lower that metal by about 10 meV per Pd atom) and rhombohedral Bi.", "Our list of phases has no other structure of this formula, so none was compared."], "structure": {"cell": {"a": 4.031, "c": 8.086}, "sites": [["Sc", "1a", 0, 0, 0], ["Pd", "1c", 0.5, 0.5, 0], ["Pd", "1d", 0.5, 0.5, 0.5], ["Pd", "4i", 0, 0.5, 0.2409], ["Bi", "1b", 0, 0, 0.5]], "relaxed_in": "r²SCAN", "before_relaxation": {"source": "a calculated one from the Alexandria database", "space_group": "P4/mmm", "cell": {"a": 4.06, "c": 8.195}, "sites": [["Sc", "1a", 0, 0, 0], ["Pd", "1c", 0.5, 0.5, 0], ["Pd", "1d", 0.5, 0.5, 0.5], ["Pd", "4i", 0, 0.5, 0.2408], ["Bi", "1b", 0, 0, 0.5]]}}, "values": {"formation_energy_eV_per_atom": -0.564, "energy_above_hull_meV_per_atom": 0, "cohesive_energy_eV_per_atom": 4.43, "band_gap_eV": 0.0, "states_at_fermi_level_per_eV_per_atom": 0.23, "unenhanced_sommerfeld_coefficient_mJ_per_K2_per_mol_of_atoms": 0.54, "density_g_per_cm3": 11.28, "volume_Å3_per_atom": 16.42, "magnetic_order": "none", "formation_energy_with_spin_orbit_eV_per_atom": -0.537, "band_gap_with_spin_orbit_eV": 0.0, "states_at_fermi_level_with_spin_orbit_per_eV_per_atom": 0.24, "dimensions_of_bonding": 3, "is_polar": false, "nearest_neighbours_Å": {"Pd–Pd": 2.8, "Sc–Pd": 2.8, "Pd–Bi": 2.85}, "neighbours": {"Sc": "12 Pd (8 at 2.80 and 4 at 2.85 Å) [cuboctahedron]", "Pd1": "8 Pd at 2.80 Å and 4 Sc at 2.85 Å [cuboctahedron]", "Pd2": "4 Bi at 2.85 Å and 8 Pd at 2.91 Å [cuboctahedron]", "Pd3": "2 Sc at 2.80 Å, 8 Pd (2 at 2.80, 4 at 2.85 and 2 at 2.91 Å) and 2 Bi at 2.91 Å [cuboctahedron]", "Bi": "12 Pd (4 at 2.85 and 8 at 2.91 Å) [cuboctahedron]"}, "lowest_mixture_of_other_formulas": [{"formula": "Sc2Pd9Bi", "space_group": "P4/mmm", "share_of_atoms": 0.75, "formation_energy_eV_per_atom": -0.668, "structure_is_from": "Alexandria"}, {"formula": "Pd3Bi", "space_group": "Pmma", "share_of_atoms": 0.25, "formation_energy_eV_per_atom": -0.239, "structure_is_from": "the Materials Project"}], "energy_above_that_mixture_meV_per_atom": -3}, "notes_on_the_results": {"notes": ["The relaxed crystal is itself among the listed phases, one from Alexandria.", "No lower state came from starting with parallel spins.", "Its electrons could fill whole bands, but these overlap the next by at least 1.15 eV."]}, "run_times": {"relaxation_and_ground_state": ["The learned potential PET-MAD, first guess at the structure, which DFT may not use (8 atoms): 18 s on 4 vCPUs (AMD EPYC).", "r²SCAN single point, 5 runs (8 atoms): from 8 s (216 k-points, light settings) to 19 s (216 k-points, spin-polarised, light settings) on 4 vCPUs (AMD EPYC), summing to 63 s.", "r²SCAN relaxation (8 atoms, 294 k-points, 6 steps): 31 s on 4 vCPUs (AMD EPYC).", "r²SCAN single point with band energies (8 atoms, 384 k-points, bands at 160 k-points): 26 s on 4 vCPUs (AMD EPYC).", "r²SCAN single point with density of states (8 atoms, 144 k-points, 1,152-point k-mesh for the density of states): 20 s on 4 vCPUs (AMD EPYC).", "r²SCAN+SOC single point with density of states (8 atoms, 144 k-points, 1,152-point k-mesh for the density of states): 17 s on 16 vCPUs (AMD EPYC).", "Together these used 15 vCPU-minutes."]}}